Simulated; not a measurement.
{"material": "amorphous SiO₂/largely crystalline HfO₂ with an oxide layer of 50% La and 50% Zr", "family": "dipole layers between amorphous silica and largely crystalline hafnia", "design": {"dopant": "Zr", "codopant": "La", "share": 50}, "added_cations_1e14_per_cm2": {"La": 3.63, "Zr": 3.63}, "method": "Learned potentials made this structure. NEP89 quenched the two films, and PET-MAD relaxed them, and then, with every mass set to 25 u, melted the middle of the stack at 5000 K, held it at 3200 K for 4.5 ps, cooled it to 1400 K in 9 ps and then to 100 K, and relaxed it. r²SCAN at 500 eV (PAW, Γ point, dipole correction) then relaxed it for up to 12 steps, towards 0.12 eV/Å. Atoms tagged 0 stayed where the potentials put them, and those tagged 2 moved as one body. The undoped stacks' and crystalline oxides' values were calculated beforehand in the DFT code, with the same PAW files. A threshold shift is the vacuum step of a blank, which is the same stack with a layer of HfO₂, less this stack's.", "check_against_measurements": "This method missed its check: for six elements, differences between mean shifts were 0.32 V off, where 0.25 was allowed and predicting no change gives 0.44. That supports a large change's direction, and not its size. The other quantities are unchecked. No measured shift was compared for Zr.", "limits": "There is no silicon channel, gate metal or fixed charge, and the layer was put at the interface by hand. The potentials have no explicit long-range electrostatics. PET-MAD's energies favour large dipoles more than r²SCAN's do, so it probably exaggerates differences between layers. The slab's free faces can set its gap. The melt's height is fixed by an assumed volume for each oxide, which the added thickness mostly repeats.", "note": "This is one small glass. Its step scatters from glass to glass by 0.6 to 1.2 V, depending on the layer, so only the mean of many is a prediction. A state's shares are as the DFT code divides it among the atoms, and another division would give other shares.", "zero_of_the_shifts": "The blank only adds HfO₂ to HfO₂, which should shift nothing, yet its vacuum step lies 0.26 ± 0.05 V from that of the stack with no layer, for an unknown cause. So the zero of these shifts is unsure by about that much, and those from the blank were mostly more negative than the measured ones.", "threshold_shift_of_all_cells_V": {"mean": -0.437, "standard_error": 0.067, "cells": 128, "mean_from_the_stack_with_no_layer": -0.173}, "r2SCAN": {"vacuum_step_hafnia_less_silica_eV": -1.684, "slab_gap_eV": 3.832, "highest_filled_state_shares": {"Si": 0.03, "O": 0.94, "Hf": 0.01, "La": 0.01, "Zr": 0.01}, "lowest_empty_state_shares": {"Si": 0.0, "O": 0.38, "Hf": 0.47, "La": 0.01, "Zr": 0.13}, "threshold_shift_V": -0.229, "largest_force_left_eV_per_angstrom": 0.311, "dopants": {"La": {"effective_coordination_number": 5.31, "oxygen_bond_angstrom": 2.419, "share_of_its_oxygens_on_Si": 0.56, "share_of_its_oxygens_on_Hf": 0.33}, "Zr": {"effective_coordination_number": 5.52, "oxygen_bond_angstrom": 2.107, "share_of_its_oxygens_on_Si": 0.4, "share_of_its_oxygens_on_Hf": 0.5}}, "Si_O_Si_bridges": 39, "oxygens_on_one_Si": 18, "O_O_bonds": 0}, "structure_from_the_learned_potentials": {"cell_angstrom": [10.5, 10.5, 29.0], "elements": "Si Si O O O O Si Si O Si Si Si O O Si O O O O O Si Si Si O Si Si O O Si Si O Si O O O O O Si Si O O O O O O O O O O O Si O Si O O O Si O O O Si O O O O O O O O Si Si O O O O O O O O Hf Hf O Hf Hf O O Hf O O Hf Hf O O O Hf O O O O O O O Hf O O Hf Hf Hf Hf O O Hf Hf O O O Hf Hf O O O O O O Hf O O Hf Hf O O O O Hf O O Hf O O O Hf O Hf O La O O O La Zr O O O O O Zr La O La O Zr O O O O Zr", "tags": "0101000101110111110101010110000011101111000110111011010110100001100110101222221122222221122112121212111111122221122122211121221212122111112211111111111111111111111111", "positions_angstrom": [[0.085, 1.847, 6.137], [1.394, 8.569, 9.288], [5.733, 1.923, 8.799], [1.294, 3.208, 13.881], [9.48, 2.924, 5.506], [9.494, 8.159, 6.077], [8.336, 3.964, 6.132], [2.611, 9.928, 11.553], [6.788, 7.422, 5.847], [2.926, 4.528, 10.336], [6.848, 1.654, 9.968], [1.593, 4.503, 12.959], [6.843, 3.628, 5.558], [2.378, 8.521, 12.438], [5.21, 6.646, 10.508], [4.098, 5.572, 10.077], [6.454, 9.449, 12.603], [9.038, 9.946, 12.223], [8.656, 5.58, 6.028], [6.154, 7.58, 14.619], [0.212, 9.227, 6.428], [10.493, 4.915, 10.462], [4.4, 2.756, 8.404], [8.248, 2.372, 13.23], [8.275, 7.118, 6.509], [8.055, 6.914, 9.701], [5.249, 6.813, 12.113], [4.267, 8.167, 5.065], [3.259, 9.254, 5.816], [3.869, 7.798, 8.184], [1.657, 8.867, 5.704], [5.261, 3.991, 5.819], [6.231, 3.968, 13.744], [7.157, 5.699, 15.959], [0.426, 8.184, 10.548], [4.216, 2.88, 5.194], [4.076, 0.077, 11.768], [6.96, 0.818, 16.912], [7.622, 9.605, 11.492], [3.437, 3.191, 9.603], [1.594, 2.156, 5.588], [10.28, 0.24, 5.941], [2.362, 7.375, 8.612], [4.85, 7.901, 9.509], [2.767, 4.174, 11.894], [8.092, 7.309, 8.129], [8.318, 1.696, 9.29], [0.218, 4.84, 12.079], [6.58, 2.673, 11.23], [3.715, 9.208, 7.386], [6.704, 2.593, 12.899], [7.932, 8.168, 10.744], [5.203, 6.975, 5.744], [6.712, 6.064, 10.091], [8.313, 3.641, 7.713], [2.452, 9.635, 9.944], [5.156, 10.398, 13.011], [0.012, 2.103, 7.738], [9.343, 6.012, 10.118], [4.516, 6.73, 7.184], [3.172, 1.799, 5.865], [5.078, 5.465, 5.119], [3.427, 1.845, 7.476], [1.482, 5.096, 9.826], [9.949, 3.527, 9.865], [3.462, 0.288, 5.308], [4.916, 3.97, 7.431], [7.025, 9.896, 16.217], [6.905, 0.117, 10.46], [9.313, 2.744, 8.606], [10.22, 7.148, 15.298], [0.502, 9.185, 8.046], [10.491, 2.421, 16.243], [4.369, 4.229, 22.122], [1.893, 2.474, 23.88], [4.702, 5.979, 23.933], [9.952, 2.472, 23.934], [1.893, 5.976, 23.88], [5.725, 4.181, 18.102], [9.65, 5.918, 18.336], [3.259, 9.476, 22.407], [7.142, 9.477, 23.878], [5.847, 7.725, 23.508], [0.595, 4.221, 23.509], [4.369, 0.727, 22.123], [1.841, 7.726, 21.921], [0.594, 7.722, 23.508], [8.241, 7.694, 18.305], [8.222, 0.775, 18.12], [0.598, 0.722, 23.509], [8.51, 9.475, 22.406], [0.477, 4.293, 18.103], [8.462, 4.186, 18.27], [9.622, 0.723, 22.122], [4.266, 2.517, 18.419], [7.092, 7.722, 21.921], [4.37, 9.686, 14.179], [1.893, 9.474, 23.88], [0.445, 9.474, 20.162], [7.143, 5.978, 23.881], [3.127, 0.787, 18.408], [3.004, 9.444, 20.179], [7.027, 4.2, 19.766], [3.047, 4.247, 18.339], [5.692, 2.459, 19.939], [1.67, 7.673, 19.83], [1.66, 4.22, 19.826], [3.258, 5.978, 22.407], [5.844, 0.725, 23.509], [4.701, 9.475, 23.933], [7.139, 2.474, 23.878], [4.182, 9.447, 18.388], [9.568, 9.371, 18.707], [9.952, 5.973, 23.931], [1.842, 4.225, 21.923], [5.663, 0.775, 17.966], [8.508, 2.472, 22.408], [8.509, 5.973, 22.406], [4.699, 2.478, 23.935], [8.24, 9.529, 20.25], [2.938, 2.512, 20.261], [0.442, 5.987, 19.914], [9.619, 4.221, 22.123], [5.734, 9.493, 19.85], [3.259, 2.477, 22.406], [7.091, 0.724, 21.922], [4.176, 2.895, 16.411], [5.844, 4.226, 23.51], [9.715, 2.557, 17.998], [7.089, 4.227, 21.924], [8.256, 5.95, 20.196], [1.842, 0.727, 21.922], [9.62, 7.724, 22.119], [6.83, 7.709, 19.799], [0.563, 10.006, 14.561], [2.954, 5.929, 20.265], [6.876, 0.808, 19.872], [5.734, 6.011, 19.85], [4.37, 7.727, 22.12], [9.952, 9.473, 23.933], [1.662, 0.685, 19.802], [0.461, 2.309, 19.597], [7.12, 7.826, 16.314], [9.135, 8.202, 15.942], [7.186, 6.194, 13.286], [0.414, 0.159, 17.875], [5.724, 1.384, 13.364], [8.202, 2.442, 20.261], [10.221, 1.524, 13.763], [4.331, 5.967, 18.314], [7.061, 2.27, 16.249], [3.115, 7.639, 18.399], [4.298, 5.632, 16.29], [1.234, 0.179, 12.041], [9.882, 7.212, 13.678], [1.304, 9.495, 16.301], [3.714, 7.574, 14.313], [0.344, 7.867, 18.171], [1.861, 4.166, 16.029], [1.28, 7.647, 15.517], [5.864, 4.073, 15.965], [10.139, 5.804, 16.222], [2.117, 5.586, 14.023], [5.651, 7.81, 17.866], [3.218, 9.434, 16.548], [0.262, 8.798, 12.496]]}, "structure_after_r2SCAN": {"cell_angstrom": [10.5, 10.5, 29.0], "elements": "Si Si O O O O Si Si O Si Si Si O O Si O O O O O Si Si Si O Si Si O O Si Si O Si O O O O O Si Si O O O O O O O O O O O Si O Si O O O Si O O O Si O O O O O O O O Si Si O O O O O O O O Hf Hf O Hf Hf O O Hf O O Hf Hf O O O Hf O O O O O O O Hf O O Hf Hf Hf Hf O O Hf Hf O O O Hf Hf O O O O O O Hf O O Hf Hf O O O O Hf O O Hf O O O Hf O Hf O La O O O La Zr O O O O O Zr La O La O Zr O O O O Zr", "tags": "0101000101110111110101010110000011101111000110111011010110100001100110101222221122222221122112121212111111122221122122211121221212122111112211111111111111111111111111", "positions_angstrom": [[0.085, 1.847, 6.137], [1.388, 8.554, 9.253], [5.733, 1.923, 8.799], [1.383, 3.135, 13.566], [9.48, 2.924, 5.506], [9.494, 8.159, 6.077], [8.336, 3.964, 6.132], [2.579, 9.937, 11.453], [6.788, 7.422, 5.847], [2.932, 4.568, 10.21], [6.862, 1.581, 9.894], [1.6, 4.568, 12.841], [6.843, 3.628, 5.558], [2.312, 8.544, 12.349], [5.179, 6.606, 10.396], [4.102, 5.571, 9.804], [6.396, 9.288, 12.467], [8.992, 9.978, 12.128], [8.656, 5.58, 6.028], [6.095, 7.262, 14.401], [0.212, 9.227, 6.428], [10.505, 4.904, 10.37], [4.4, 2.756, 8.404], [8.25, 2.519, 13.136], [8.275, 7.118, 6.509], [8.057, 6.87, 9.668], [5.118, 6.667, 11.997], [4.267, 8.167, 5.065], [3.259, 9.254, 5.816], [3.869, 7.798, 8.184], [1.657, 8.867, 5.704], [5.261, 3.991, 5.819], [6.027, 3.79, 13.55], [7.032, 5.322, 15.751], [0.409, 8.127, 10.477], [4.216, 2.88, 5.194], [4.055, 0.072, 11.661], [6.811, 0.401, 16.587], [7.597, 9.535, 11.418], [3.445, 3.164, 9.624], [1.594, 2.156, 5.588], [10.28, 0.24, 5.941], [2.362, 7.375, 8.612], [4.877, 7.928, 9.486], [2.839, 4.446, 11.807], [8.092, 7.309, 8.129], [8.339, 1.647, 9.249], [0.24, 4.917, 11.978], [6.592, 2.609, 11.136], [3.715, 9.208, 7.386], [6.697, 2.482, 12.775], [7.985, 8.1, 10.727], [5.203, 6.975, 5.744], [6.711, 6.03, 10.074], [8.313, 3.641, 7.713], [2.453, 9.625, 9.86], [5.137, 10.282, 12.876], [0.012, 2.103, 7.738], [9.334, 5.953, 10.019], [4.516, 6.73, 7.184], [3.172, 1.799, 5.865], [5.078, 5.465, 5.119], [3.427, 1.845, 7.476], [1.464, 5.038, 9.674], [9.936, 3.479, 9.898], [3.462, 0.288, 5.308], [4.916, 3.97, 7.431], [6.779, 9.46, 15.927], [6.893, 0.04, 10.371], [9.313, 2.744, 8.606], [10.185, 7.194, 15.275], [0.502, 9.185, 8.046], [10.691, 1.855, 15.899], [4.326, 3.715, 21.779], [1.85, 1.96, 23.537], [4.659, 5.465, 23.591], [9.908, 1.958, 23.592], [1.85, 5.462, 23.538], [5.622, 3.703, 17.841], [9.576, 5.403, 18.055], [3.216, 8.962, 22.064], [7.099, 8.963, 23.536], [5.804, 7.211, 23.166], [0.552, 3.707, 23.167], [4.326, 0.213, 21.78], [1.798, 7.212, 21.578], [0.551, 7.208, 23.166], [8.094, 7.128, 18.003], [8.109, 0.357, 17.725], [0.554, 0.208, 23.167], [8.467, 8.961, 22.064], [0.415, 3.827, 17.694], [8.405, 3.609, 17.912], [9.578, 0.209, 21.779], [4.19, 2.027, 18.126], [7.049, 7.208, 21.579], [4.3, 9.607, 14.022], [1.85, 8.96, 23.537], [0.404, 8.99, 19.765], [7.1, 5.464, 23.538], [2.922, 0.311, 17.956], [2.956, 9.002, 19.858], [6.997, 3.674, 19.425], [2.986, 3.771, 18.076], [5.65, 1.965, 19.632], [1.572, 7.164, 19.517], [1.566, 3.701, 19.498], [3.215, 5.464, 22.064], [5.801, 0.211, 23.166], [4.658, 8.961, 23.591], [7.096, 1.96, 23.536], [4.117, 8.97, 18.083], [9.494, 8.823, 18.242], [9.909, 5.459, 23.589], [1.799, 3.711, 21.581], [5.543, 0.331, 17.686], [8.465, 1.958, 22.065], [8.466, 5.459, 22.064], [4.656, 1.964, 23.592], [8.211, 9.019, 19.858], [2.904, 1.968, 19.924], [0.406, 5.39, 19.663], [9.576, 3.707, 21.78], [5.684, 9.028, 19.547], [3.216, 1.963, 22.064], [7.048, 0.21, 21.58], [4.041, 2.449, 16.123], [5.801, 3.712, 23.168], [9.748, 2.037, 17.607], [7.046, 3.713, 21.581], [8.226, 5.408, 19.87], [1.799, 0.213, 21.579], [9.577, 7.21, 21.777], [6.756, 7.248, 19.502], [0.537, 9.95, 14.238], [2.93, 5.439, 19.943], [6.843, 0.324, 19.525], [5.698, 5.537, 19.561], [4.327, 7.213, 21.778], [9.908, 8.959, 23.591], [1.565, 0.175, 19.475], [0.415, 1.862, 19.265], [7.025, 7.438, 16.126], [9.083, 8.181, 16.027], [7.083, 5.922, 13.023], [0.312, -0.232, 17.584], [5.839, 1.203, 13.238], [8.165, 1.926, 19.947], [10.236, 1.503, 13.39], [4.252, 5.499, 18.108], [6.874, 1.851, 15.916], [3.021, 7.175, 18.096], [4.198, 5.172, 16.06], [1.2, 0.211, 11.852], [9.829, 7.297, 13.659], [1.516, 9.779, 15.931], [3.681, 7.45, 14.153], [0.157, 7.22, 18.06], [2.021, 3.809, 15.776], [1.176, 7.831, 15.546], [5.785, 3.714, 15.714], [9.996, 5.741, 15.978], [1.992, 5.574, 14.022], [5.541, 7.358, 17.588], [3.345, 9.017, 16.232], [0.208, 8.76, 12.406]]}, "run_times": ["melt and quench of 2 cells with the learned potential PET-MAD, 64 runs (166 atoms): 2,901 to 5,282 s each on 4 vCPUs (AMD EPYC, Intel Xeon).", "r²SCAN relaxation, 128 runs (166 atoms): 140 to 1,942 s each on 16 vCPUs (AMD EPYC, Intel Xeon).", "HSE06 single point, 4 runs (166 atoms): 425 to 568 s each on 16 vCPUs (AMD EPYC)."]}